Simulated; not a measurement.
{"material": "amorphous SiO₂/largely crystalline HfO₂ with an oxide layer of 75% Pm and 25% Sn", "family": "dipole layers between amorphous silica and largely crystalline hafnia", "design": {"dopant": "Sn", "codopant": "Pm", "share": 75}, "added_cations_1e14_per_cm2": {"Pm": 5.44, "Sn": 1.81}, "method": "Learned potentials made this structure. NEP89 quenched the two films, and PET-MAD relaxed them, and then, with every mass set to 25 u, melted the middle of the stack at 5000 K, held it at 3200 K for 4.5 ps, cooled it to 1400 K in 9 ps and then to 100 K, and relaxed it. r²SCAN in our DFT code at 500 eV (PAW, Γ point, dipole correction) then relaxed it for up to 12 steps, towards 0.12 eV/Å. Atoms tagged 0 stayed where the potentials put them, and those tagged 2 moved as one body. The undoped stacks' and crystalline oxides' values were calculated beforehand in our DFT code, with the same PAW files. A threshold shift is the vacuum step of a blank, which is the same stack with a layer of HfO₂, less this stack's. The learned potential is poor for open 4f shells, so it melted La in place of Pm, and only the DFT relaxation tells the two apart. There Pm is trivalent, with its 4f electrons held in the core, so their levels are left out of the gap.", "check_against_measurements": "This method missed its check: for six elements, differences between mean shifts were 0.32 V off, where 0.25 was allowed and predicting no change gives 0.44. That supports a large change's direction, and not its size. The other quantities are unchecked. No measured shift was compared for Pm. No measured shift was compared for Sn.", "limits": "There is no silicon channel, gate metal or fixed charge, and the layer was put at the interface by hand. The potentials have no explicit long-range electrostatics. PET-MAD's energies favour large dipoles more than r²SCAN's do, so it probably exaggerates differences between layers. The slab's free faces can set its gap. The melt's height is fixed by an assumed volume for each oxide, which the added thickness mostly repeats.", "note": "This is one small glass. Its step scatters from glass to glass by 0.6 to 1.2 V, depending on the layer, so only the mean of many is a prediction. A state's shares are as our DFT code divides it among the atoms, and another division would give other shares.", "caution": "Some of these results are doubtful; see the notes after them.", "zero_of_the_shifts": "The blank only adds HfO₂ to HfO₂, which should shift nothing, yet its vacuum step lies 0.26 ± 0.05 V from that of the stack with no layer, for an unknown cause. So the zero of these shifts is unsure by about that much, and those from the blank were mostly more negative than the measured ones.", "threshold_shift_of_all_cells_V": {"mean": -0.425, "standard_error": 0.08, "cells": 123, "mean_from_the_stack_with_no_layer": -0.168}, "r2SCAN": {"vacuum_step_hafnia_less_silica_eV": -2.213, "slab_gap_eV": 2.946, "highest_filled_state_shares": {"O": 0.94, "Si": 0.03, "Hf": 0.0, "Pm": 0.02, "Sn": 0.0}, "lowest_empty_state_shares": {"O": 0.4, "Si": 0.0, "Hf": 0.58, "Pm": 0.0, "Sn": 0.02}, "threshold_shift_V": 0.573, "largest_force_left_eV_per_angstrom": 0.108, "dopants": {"Pm": {"effective_coordination_number": 5.44, "oxygen_bond_angstrom": 2.38, "share_of_its_oxygens_on_Si": 0.5, "share_of_its_oxygens_on_Hf": 0.54}, "Sn": {"effective_coordination_number": 5.0, "oxygen_bond_angstrom": 2.014, "share_of_its_oxygens_on_Si": 0.3, "share_of_its_oxygens_on_Hf": 0.6}}, "Si_O_Si_bridges": 38, "oxygens_on_one_Si": 20, "O_O_bonds": 0}, "HSE06_on_that_structure": {"vacuum_step_hafnia_less_silica_eV": -2.392, "slab_gap_eV": 3.961}, "structure_from_the_learned_potentials": {"cell_angstrom": [10.5, 10.5, 30.0], "elements": "O O Si O Si O Si O O O O Si O Si O O Si O O O O O O Si O O O O Si O O O Si Si Si O O Si O O Si O Si O O Si Si O O Si O Si Si O Si Si O O O O O O O O O O O Si O O Si Si O O Hf Hf O O O Hf Hf O O O O Hf Hf O Hf O Hf Hf O O O O O O O Hf Hf O O O O O O O O O Hf Hf O O O Hf Hf O O Hf O Hf O O O O Hf O Hf Hf O Hf Hf O O O O O Hf O Hf O O O O Pm Pm O O Pm O O Pm O O O Sn O Pm Pm O O O O Sn", "tags": "000011001110110101010000001100001000010110110011101011110100011001001010111221221112122122212111212211112111122112121222212221112221122212121221111111111111111111111", "positions_angstrom": [[2.664, 7.051, 7.709], [5.564, 3.476, 8.18], [6.219, 0.589, 7.21], [2.446, 10.055, 9.12], [2.91, 6.115, 11.454], [2.808, 4.512, 11.345], [6.163, 3.412, 6.68], [1.375, 8.033, 5.676], [5.274, 4.476, 13.749], [3.9, 4.566, 15.989], [7.887, 4.565, 11.73], [8.824, 4.387, 7.498], [3.793, 6.477, 12.777], [7.259, 0.239, 13.638], [7.292, 1.156, 8.322], [6.881, 1.006, 12.293], [5.41, 6.345, 6.186], [3.621, 6.882, 10.187], [6.736, 7.254, 5.877], [0.033, 0.298, 10.089], [0.376, 8.959, 7.928], [8.032, 5.595, 8.178], [9.531, 3.603, 8.738], [0.558, 3.048, 8.76], [3.46, 4.846, 8.759], [6.916, 9.828, 6.476], [8.386, 9.6, 13.819], [4.893, 8.904, 18.822], [0.179, 8.973, 6.329], [4.008, 6.889, 5.492], [3.392, 2.081, 8.78], [5.607, 4.732, 5.862], [4.298, 3.592, 14.708], [7.649, 8.38, 6.668], [3.836, 6.4, 8.636], [9.908, 4.815, 6.357], [5.872, 1.86, 6.213], [0.126, 1.51, 11.135], [5.21, 6.528, 7.785], [0.699, 8.535, 10.559], [2.191, 9.294, 16.784], [7.77, 8.082, 8.278], [4.784, 5.006, 17.261], [9.803, 6.661, 9.656], [9.162, 8.438, 6.03], [3.307, 0.58, 8.158], [8.261, 6.836, 9.134], [1.233, 1.461, 12.342], [0.312, 4.262, 13.558], [0.934, 4.253, 6.252], [1.319, 6.482, 11.719], [4.21, 3.451, 9.044], [7.768, 6.146, 11.773], [6.561, 6.643, 12.768], [0.886, 9.603, 9.36], [5.198, 6.125, 13.563], [0.987, 2.714, 5.63], [4.94, 3.212, 10.472], [1.383, 4.032, 7.781], [1.86, 5.415, 5.618], [4.829, 0.07, 7.906], [0.913, 2.806, 10.307], [9.234, 6.939, 12.117], [2.594, 0.757, 6.703], [7.766, 3.491, 6.698], [9.242, 2.09, 11.619], [0.278, 0.039, 5.823], [2.464, 6.873, 6.089], [5.298, 6.926, 14.918], [0.528, 1.597, 8.012], [10.496, 7.167, 11.054], [1.073, 1.298, 6.482], [6.31, 4.352, 17.236], [2.385, 6.893, 20.127], [8.717, 5.162, 20.433], [2.508, 8.789, 24.087], [1.038, 8.792, 22.694], [10.184, 3.571, 20.801], [9.008, 8.8, 22.486], [2.51, 1.787, 24.086], [8.974, 9.003, 20.408], [10.243, 0.159, 20.828], [9.709, 7.033, 20.659], [1.362, 0.04, 24.508], [7.641, 2.076, 18.604], [2.509, 5.285, 24.084], [10.426, 3.538, 22.971], [5.051, 1.673, 18.94], [7.762, 5.29, 24.071], [3.807, 7.037, 24.457], [5.172, 7.039, 22.981], [3.557, 1.786, 20.358], [3.806, 0.038, 24.462], [4.916, 3.494, 20.89], [10.203, 1.798, 18.741], [7.303, 8.597, 19.491], [9.009, 1.789, 22.489], [9.172, 3.258, 16.143], [1.041, 5.287, 22.688], [5.17, 0.039, 22.984], [3.597, 5.313, 20.407], [4.606, 6.554, 17.608], [2.326, 3.728, 20.494], [10.076, 6.193, 16.328], [3.754, 8.793, 22.501], [4.307, 4.338, 18.684], [2.205, 1.868, 18.802], [6.628, 10.444, 17.217], [1.597, 4.839, 17.733], [6.284, 8.79, 22.688], [5.173, 3.538, 22.981], [8.86, 1.881, 20.33], [7.608, 3.43, 20.737], [6.286, 1.787, 22.694], [2.283, 9.008, 18.466], [10.427, 7.039, 22.97], [3.524, 8.702, 20.265], [9.059, 7.042, 24.439], [6.616, 0.037, 24.506], [7.761, 8.79, 24.073], [9.012, 5.291, 22.486], [8.445, 5.068, 16.693], [1.362, 3.539, 24.508], [9.057, 0.042, 24.449], [3.758, 1.786, 22.5], [2.437, 10.485, 20.517], [1.018, 0.145, 19.029], [1.785, 7.834, 16.226], [7.764, 1.788, 24.077], [10.424, 0.042, 22.974], [3.806, 3.534, 24.457], [6.183, 7.185, 18.67], [6.217, 3.41, 19.21], [6.286, 5.29, 22.687], [6.617, 3.542, 24.502], [1.364, 7.036, 24.502], [7.495, 6.942, 17.198], [9.057, 3.541, 24.442], [5.23, 0.38, 15.844], [3.758, 5.285, 22.501], [0.948, 3.5, 19.018], [1.04, 1.79, 22.692], [6.618, 7.041, 24.501], [7.708, 0.242, 20.515], [7.975, 5.383, 14.817], [7.041, 2.29, 10.319], [0.613, 7.006, 18.336], [4.893, 7.006, 20.753], [3.562, 9.953, 16.236], [1.47, 5.514, 15.352], [9.585, 4.871, 18.666], [4.902, 0.008, 20.874], [8.88, 1.109, 16.727], [7.57, 1.383, 14.814], [7.271, 6.799, 10.383], [10.045, 9.151, 18.754], [1.703, 3.38, 12.48], [1.007, 10.434, 16.898], [8.544, 3.391, 13.662], [7.446, 7.758, 14.903], [6.916, 5.523, 19.582], [2.817, 3.454, 14.11], [5.92, 9.928, 14.305], [4.884, 2.222, 15.251], [6.18, 10.448, 19.228]]}, "structure_after_r2SCAN": {"cell_angstrom": [10.5, 10.5, 30.0], "elements": "O O Si O Si O Si O O O O Si O Si O O Si O O O O O O Si O O O O Si O O O Si Si Si O O Si O O Si O Si O O Si Si O O Si O Si Si O Si Si O O O O O O O O O O O Si O O Si Si O O Hf Hf O O O Hf Hf O O O O Hf Hf O Hf O Hf Hf O O O O O O O Hf Hf O O O O O O O O O Hf Hf O O O Hf Hf O O Hf O Hf O O O O Hf O Hf Hf O Hf Hf O O O O O Hf O Hf O O O O Pm Pm O O Pm O O Pm O O O Sn O Pm Pm O O O O Sn", "tags": "000011001110110101010000001100001000010110110011101011110100011001001010111221221112122122212111212211112111122112121222212221112221122212121221111111111111111111111", "positions_angstrom": [[2.664, 7.051, 7.709], [5.564, 3.476, 8.18], [6.219, 0.589, 7.21], [2.446, 10.055, 9.12], [2.931, 6.152, 11.456], [2.92, 4.544, 11.399], [6.163, 3.412, 6.68], [1.375, 8.033, 5.676], [5.337, 4.614, 13.676], [4.039, 4.735, 15.904], [7.884, 4.56, 11.767], [8.824, 4.387, 7.498], [3.763, 6.568, 12.814], [7.524, 0.311, 13.451], [7.292, 1.156, 8.322], [6.909, 0.967, 12.138], [5.41, 6.345, 6.186], [3.656, 6.894, 10.188], [6.736, 7.254, 5.877], [0.07, 0.34, 10.122], [0.376, 8.959, 7.928], [8.032, 5.595, 8.178], [9.531, 3.603, 8.738], [0.558, 3.048, 8.76], [3.46, 4.846, 8.759], [6.916, 9.828, 6.476], [8.536, 9.563, 13.495], [5.097, 9.189, 18.64], [0.179, 8.973, 6.329], [4.008, 6.889, 5.492], [3.392, 2.081, 8.78], [5.607, 4.732, 5.862], [4.468, 3.69, 14.679], [7.649, 8.38, 6.668], [3.836, 6.4, 8.636], [9.908, 4.815, 6.357], [5.872, 1.86, 6.213], [0.173, 1.57, 11.148], [5.21, 6.528, 7.785], [0.684, 8.56, 10.559], [2.334, 9.49, 16.634], [7.77, 8.082, 8.278], [4.947, 5.269, 17.13], [9.821, 6.67, 9.623], [9.162, 8.438, 6.03], [3.307, 0.58, 8.158], [8.277, 6.838, 9.115], [1.281, 1.51, 12.361], [0.541, 4.354, 13.61], [0.934, 4.253, 6.252], [1.332, 6.473, 11.652], [4.21, 3.451, 9.044], [7.78, 6.142, 11.746], [6.577, 6.737, 12.697], [0.881, 9.628, 9.357], [5.225, 6.254, 13.525], [0.987, 2.714, 5.63], [4.963, 3.181, 10.461], [1.383, 4.032, 7.781], [1.86, 5.415, 5.618], [4.829, 0.07, 7.906], [0.952, 2.843, 10.303], [9.245, 6.928, 12.082], [2.594, 0.757, 6.703], [7.766, 3.491, 6.698], [9.296, 2.172, 11.645], [0.278, 0.039, 5.823], [2.464, 6.873, 6.089], [5.394, 7.078, 14.859], [0.528, 1.597, 8.012], [10.504, 7.177, 11.02], [1.073, 1.298, 6.482], [6.49, 4.668, 17.099], [2.556, 7.146, 19.932], [8.936, 5.458, 20.274], [2.698, 9.067, 23.933], [1.228, 9.07, 22.54], [10.393, 3.842, 20.643], [9.198, 9.078, 22.333], [2.7, 2.066, 23.933], [9.188, 9.261, 20.246], [10.447, 0.431, 20.665], [9.946, 7.306, 20.517], [1.552, 0.319, 24.354], [7.867, 2.41, 18.452], [2.699, 5.564, 23.931], [10.616, 3.817, 22.818], [5.278, 1.942, 18.818], [7.953, 5.569, 23.917], [3.997, 7.316, 24.303], [5.362, 7.318, 22.828], [3.756, 2.074, 20.199], [3.996, 0.317, 24.308], [5.122, 3.774, 20.743], [10.404, 2.058, 18.559], [7.493, 8.837, 19.381], [9.199, 2.068, 22.335], [9.304, 3.497, 16.033], [1.231, 5.566, 22.534], [5.36, 0.318, 22.83], [3.795, 5.599, 20.248], [4.755, 6.807, 17.518], [2.532, 3.997, 20.342], [10.313, 6.399, 16.196], [3.944, 9.072, 22.347], [4.504, 4.581, 18.552], [2.405, 2.134, 18.651], [6.883, 10.753, 17.12], [1.824, 5.106, 17.591], [6.474, 9.069, 22.534], [5.363, 3.817, 22.827], [9.066, 2.172, 20.17], [7.817, 3.732, 20.591], [6.476, 2.066, 22.541], [2.462, 9.235, 18.315], [10.618, 7.318, 22.816], [3.719, 8.948, 20.087], [9.249, 7.321, 24.286], [6.806, 0.316, 24.352], [7.951, 9.069, 23.919], [9.202, 5.57, 22.332], [8.653, 5.34, 16.514], [1.552, 3.818, 24.354], [9.248, 0.321, 24.296], [3.948, 2.065, 22.347], [2.653, 10.742, 20.337], [1.219, 0.402, 18.864], [1.931, 8.007, 16.136], [7.954, 2.067, 23.923], [10.614, 0.321, 22.82], [3.996, 3.813, 24.303], [6.421, 7.464, 18.426], [6.429, 3.709, 19.066], [6.476, 5.569, 22.533], [6.807, 3.821, 24.348], [1.555, 7.315, 24.349], [7.678, 7.267, 16.93], [9.247, 3.819, 24.288], [5.402, 0.52, 15.787], [3.948, 5.564, 22.347], [1.156, 3.774, 18.866], [1.23, 2.069, 22.538], [6.808, 7.32, 24.347], [7.928, 0.524, 20.33], [8.188, 5.584, 14.649], [7.047, 2.287, 10.317], [0.828, 7.258, 18.178], [5.062, 7.284, 20.61], [3.706, 10.129, 16.073], [1.682, 5.692, 15.298], [9.834, 5.182, 18.53], [5.107, 0.273, 20.73], [9.02, 1.409, 16.635], [8.097, 1.476, 14.513], [7.28, 6.758, 10.352], [10.254, 9.368, 18.603], [1.871, 3.379, 12.528], [1.173, 10.654, 16.746], [8.848, 3.549, 13.592], [7.555, 7.863, 14.62], [7.155, 5.84, 19.398], [2.993, 3.357, 14.15], [6.225, 10.093, 14.329], [5.224, 2.403, 15.252], [6.375, 10.703, 19.112]]}, "notes_on_the_results": {"known_limit": "Where our DFT code holds a lanthanide's 4f shell in the core, it uses pslibrary's PAW files with an added f projector. That projector was set by agreement with VASP, so a repeat in VASP isn't wholly independent. "}, "run_times": ["melt and quench of 2 cells with the learned potential PET-MAD, 64 runs (165 atoms): 2,199 to 6,314 s each on 4 vCPUs (AMD EPYC, Intel Xeon).", "r²SCAN relaxation in our DFT code, 126 runs (165 atoms): 157 to 1,215 s each on 16 vCPUs (AMD EPYC, Intel Xeon).", "HSE06 single point in our DFT code, 4 runs (165 atoms): 413 to 1,012 s each on 16 vCPUs (AMD EPYC, Intel Xeon)."]}